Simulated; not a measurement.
{"formula": "LiPrO2", "space_group": "P2_1/c", "property": "lattice thermal conductivity", "of": {"temperature_K": 600}, "method": {"name": "the phonons' Boltzmann equation with three-phonon, four-phonon and isotope scattering, and wave-like tunnelling between branches, on forces from r²SCAN", "program": "Our DFT code, phono3py 4.13 and FourPhonon 1.3, with our own scripts for the force constants", "known_error": "In our tests near 300 K, some in PBEsol, crystals that were too anharmonic for this method or had imaginary modes came out at 0.3 to 4 times the measured value."}, "notes": ["The crystal is taken as perfectly ordered, and any mixing of its elements on one kind of site, as in a solid solution, would usually lower the conductivity, and greatly if their masses differ widely.", "Wavevectors q are in the reciprocal axes of the conventional cell.", "Our tests of these vibrations against measurement had no crystal with a partly filled 4f shell in the core.", "The remaining notes are on the crystal's structure and ground state.", "Pr is calculated as trivalent, with its 4f electrons held in the core, so their moment and levels are left out. Its PAW file is pslibrary's, regenerated with an added f projector that was set by agreement with VASP.", "Pr's filled 4f level can really lie above the anions' bands, and narrow the gap greatly.", "The gap in r²SCAN is usually too narrow, unless a real 4f level lies inside it."], "caution": "Some of these results are doubtful; see the notes after them.", "structure": {"cell": {"a": 5.813, "b": 6.146, "c": 5.827, "beta": 102.26}, "sites": [["Li", "4e", 0.1638, 0.1418, 0.1888], ["Pr", "4e", 0.2989, 0.57, 0.1984], ["O", "4e", 0.0733, 0.6305, 0.7961], ["O", "4e", 0.4084, 0.2386, 0.9838]], "relaxed_in": "r²SCAN", "starting_structure": "a calculated one from the Materials Project"}, "values": {"conductivity_W_per_m_K": null}, "ground_state": {"method": "r²SCAN", "program": "our DFT code", "energy_above_hull_meV_per_atom": 0, "magnetic_order_without_4f_moments": "none"}, "notes_on_the_results": {"notes": ["The conductivity isn't settled, since at 600 K the calculated widths of its phonons are on average 15.3% of their frequencies, counting none as over 100%, and we trust this perturbation theory only up to 8%. The fitted force constants give no imaginary phonon.", "The solution itself came to 1.71 W/(m K), as a mean over directions. That and the figures below may be far off, and count as no values. In our tests, crystals that were too anharmonic mostly came out at 0.4 to 0.9 times their measured conductivities, but CuI at 4 times. The force constants were fitted to the forces in 86 randomly displaced supercells, with Born charges found by perturbation theory in our DFT code with r²SCAN.", "By direction, the solution came to 1.82 W/(m K) along a, 1.61 along b and 1.64 along c, and its principal values are 1.58, 1.61 and 1.95. The lowest lies 24° from c.", "The heat capacity is 3.07 MJ/(m³ K). In displacements as large as classical thermal motion's, the cubic forces are 21% of the harmonic ones. The strongest bonds set that figure, which says little of a loosely held atom. Over all the modes, most of which carry little heat, the phonons' widths are on average 15.3% of their frequencies. Four-phonon collisions make 21% of the scattering of those that carry the heat.", "Half of the heat is carried by phonons below 56 cm⁻¹, and nine tenths below 342, in a spectrum that reaches 665. Half is carried by free paths of over 8.7 nm, in modes that hold 0.37% of the heat capacity. Half is carried by phonons that are faster than 3.1 km/s, and half by those that live longer than 2.8 ps. These medians follow whichever modes still carry the heat, so more scattering can raise them.", "By frequency, in steps of 50 cm⁻¹ from zero, the shares of the heat are 42, 34, 6, 1, 0, 3, 3, 2, 2 and 1%, with 5% above 500. By branch, counted from the lowest at each wavevector, the first 6 carry 17, 34, 25, 2, 1 and 1%, and the other 42 together 20%.", "These are the 8 modes with the largest shares of the heat on this mesh of 567 wavevectors, each with its number of equivalent wavevectors, its frequency, speed and lifetime, and their joint share: branch 3 at q = (1/9, 0, 0), ×2, 40 cm⁻¹, 6.0 km/s, 12 ps, 5.4%; branch 2 at q = (0, 0, 1/9), ×2, 21 cm⁻¹, 3.7 km/s, 26 ps, 4.2%; branch 2 at q = (1/9, 0, −1/9), ×2, 29 cm⁻¹, 3.8 km/s, 22 ps, 3.9%; branch 3 at q = (0, 1/7, 0), ×2, 51 cm⁻¹, 6.3 km/s, 5.7 ps, 3.6%; branch 2 at q = (1/9, 1/7, 0), ×4, 36 cm⁻¹, 3.4 km/s, 9.6 ps, 2.7%; branch 3 at q = (1/9, 1/7, 0), ×4, 64 cm⁻¹, 5.9 km/s, 3.0 ps, 2.6%; branch 3 at q = (0, 0, 1/9), ×2, 33 cm⁻¹, 5.1 km/s, 8.2 ps, 2.5%; branch 2 at q = (1/9, 0, 0), ×2, 23 cm⁻¹, 3.5 km/s, 13 ps, 2.0%. The modes nearest Γ also stand for the longer waves that the mesh misses, so their shares, and those of the lowest frequencies, depend on the mesh. The four-phonon rates are sampled at random, so the lifetime and share of a mode that is scattered mostly that way can be far off.", "It would be 16% higher without four-phonon scattering, the same with one isotope of each element, and the same by relaxation times, which treat every collision as resisting the flow. Tunnelling between modes gives 43% of it, or 0.73 W/(m K), which is left out of the shares of the heat above. Our own correction for the longest sound waves, which phono3py's mesh samples poorly, gives 10% of the conductivity. In grains of 100 nm, whose walls scatter every phonon, it is 1.54 W/(m K), or 90% as much. That includes 0.73 W/(m K) of tunnelling, which was calculated again with the walls' scattering added to the modes' widths. Of the heat in those grains, tunnelling aside, half is carried below 64 cm⁻¹ and nine tenths below 382, and the lowest three branches carry 71%. With tunnelling, the conductivity within such a grain is 1.55 W/(m K) along a, 1.50 along b and 1.51 along c. Tunnelling isn't calculated again for the mean values without four-phonon scattering and with one isotope of each element, but is held at 0.73 W/(m K).", "By the fitted force constants, the lowest optical mode at Γ is 110 cm⁻¹, moving the atoms mostly along a, with 96% of its kinetic energy on Pr; and the lowest mode of the waves that double the cell, at q = (1/2, 0, 0), is 63 cm⁻¹, moving the atoms mostly along c, with 84% of its kinetic energy on Pr and 11% on O. A mode can be low because its atoms are heavy, so these shares needn't show which atom is held most loosely.", "At 600 K its phonons are strongly damped. Heat then also shifts their frequencies, which is left out, and can change the value by a third or more. The 4f levels of Pr, which scatter phonons and hold heat in a real crystal, are left out.", "A separate calculation of its harmonic spectrum, by frozen waves, found no imaginary mode at its own wavevectors.", "The remaining notes are on the crystal's structure and ground state.", "Learned potentials relaxed some other structures of this formula and put them higher, and DFT didn't calculate them, so one may still be lower."]}, "run_times": {"this_property": ["Drawing of randomly displaced supercells: 2 s on 4 vCPUs (AMD EPYC).", "Our DFT code, r²SCAN single point, 58 runs: from 7 s (64 atoms, 2×2×2 k-mesh) to 19 s (80 atoms, 2×2×2 k-mesh) on 16 vCPUs (AMD EPYC), summing to 11 min.", "Our DFT code, r²SCAN single point, 32 runs: from 16 s (48 atoms, 6 k-points) to 25 s (80 atoms, 3 k-points) on 4 vCPUs (AMD EPYC), summing to 11 min.", "Our DFT code, r²SCAN DFPT permittivity and Born charges with their ground state (16 atoms, 48 k-points, 4×4×4 k-mesh for the field's response in a reduced basis, 128-point k-mesh for the sum of the electric susceptibility): 73 s on 16 vCPUs (AMD EPYC).", "phono3py and FourPhonon, phonon Boltzmann transport with three-phonon scattering and randomly sampled four-phonon processes, after a fit of force constants to given forces (16 atoms, 567 three-phonon q-points): 9.9 min on 16 vCPUs (AMD EPYC).", "Together these used 6.7 vCPU-hours."]}}